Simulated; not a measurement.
{"property": "capture of carriers at a defect's level", "host": "α-Al₂O₃", "formula": "Al2O3", "space_group": "R-3c", "defect": "Co on a site of Al", "symbol": "Co_Al", "level": "(0/-1)", "method": "Every value is calculated by DFT, and not measured, in our plane-wave PAW DFT code. Each is under its method's name: the screened hybrid HSE06; DD-r²SCAN, which is r²SCAN with a share of 1/ε∞ = 0.322 of unscreened exact exchange; the middle-range hybrid HISS; or plain r²SCAN, whose gap is too narrow. The cell has 190 sites, on r²SCAN's lattice, with one mean-value k-point and smooth cutoffs centred on 510 eV (HSE06 and HISS) and 540 eV (DD-r²SCAN and r²SCAN). Each charge's start came from a search of many sites, shapes and spins in r²SCAN and HSE06. HSE06 relaxed those starts. To find two states that a downhill path joins, one charge's structure is then given the other charge and relaxed. Each method relaxed both states at those spins, and followed each along the line through the minima, with closed shells kept unpolarised. Lower electronic states were searched for at both minima's structures, and not at the other points. The points take a looser SCF tolerance than the default, which moved a test's energy by under 0.2 meV. Where the carrier leaves its orbital on the defect, the difference of the two curves is extended as a straight line. Levels have Kumagai and Oba's correction (Phys. Rev. B 89, 195205), and count from that method's own band edges. The ions beyond the cell are added, as a second vibration that a point charge displaces, to the relaxation energies, Huang–Rhys factors, light, barriers and cross-sections. Cross-sections follow Alkauskas, Yan and Van de Walle (Phys. Rev. B 90, 075202), on each method's anharmonic curves. All take HSE06's electron–phonon coupling with the bands within 26 meV of the edge, uncorrected for the cell's charge, and a point charge's Sommerfeld factor at HSE06's harmonic mean mass. That analysis is by our own code. There is no spin–orbit coupling, dispersion term, vibrational entropy or narrowing of the gap by vibrations.", "lab_check": {"result": "This kind missed most of the marks that were set before it was compared with measurements. Only its levels passed. The figures are HSE06's, mostly for Si, Ge and GaN, and no gate oxide or silicon nitride was checked.", "levels": "Passed in HSE06 and DD-r²SCAN, and missed in the other two. 55 of 57 were found, and missed by 0.13 eV on average (10% of the gap), and by up to 0.67. DD-r²SCAN's missed by 0.13, HISS's by 0.18 and r²SCAN's by 0.28. Differences within a host missed by 0.14 eV, which is 90% of their mean size, though those over 0.2 eV had the right sign in 93% of pairs. The only three in oxides (Ga₂O₃ and ZnO) were all about 0.4 eV too shallow (34 to 71% of their depth). HSE06's gaps of GaN and AlN are 8% too narrow, and the other hybrids' 5 to 16% too wide. Oxides' gaps may be further off.", "relaxation_energies": "Missed. 20 were too large by 0.17 eV on average (53% of the measured mean), as an offset and not a factor, and the other hybrids' were larger still. In GaN about 0.07 eV of that comes from how the measured ones are defined. Changes within a host were good to 28%, and those over 0.1 eV had the right sign in 96% of pairs. Ten phonon energies were 37% too low, largely as they leave out the ions beyond the cell.", "light": "Missed. All 16 energies were too low, by 0.45 eV on average (17%; DD-r²SCAN's missed by 12% and HISS's by 11%) and by up to 1.3 in ZnO, though changes over 0.2 eV within a host all had the right sign. Ten widths in GaN were within 11% on average, but their order was unreliable.", "cross_sections": "Missed badly. 30 of 44 got a value. The 16 that release under three times their relaxation energy were off by a median factor of 10, and by up to 10⁵. The other 14 were off by a median factor of about 6,000, and by up to 10¹⁰ or more, nearly all too low, as were all 7 at attractive centres.", "barriers": "Missed. The cross-sections' own had a value for only 11, which missed by 0.02 eV on average, or as much as their size. Of the 16 classical barriers on the curves, 8 were under 0.1 eV, and the rest were 0.12 to 2.3 eV. So a high barrier or a small cross-section here doesn't show that the real capture is slow."}, "known_error": "A random sample, of 69 levels of 25 defects, was repeated in HSE06 in a cell about twice as large, at one k-point. In gaps over 2 eV the levels moved by 0.3% of the gap on average, the relaxation energies by 1.5% of their mean and the barriers by 5% of theirs. In narrower gaps those were 1.3%, 7% and 27%, the last mostly in a few cases. Cross-sections typically moved under twofold, but at worst by over 10⁵ (in Ge). By the later, fuller set of those repeats, about one in nine distances between the minima, and one in seven Huang–Rhys factors, moved by 10% or more. Searching 26 crossings in all coordinates changed their barriers by about 20% of their mean, and lowered 5 by over 0.1 eV. In a small cell, VASP's HSE06 repeated 172 sums of the two relaxation energies to 0.3% of their mean in the wider gaps, and to 0.5% in the narrower. In one more it ended in another electronic state, and was 55% higher. A barrier that rests on an extended curve is rough. Searching 47 defects again, with three times the random moves, found a state that was over 0.1 eV lower at 5 of their 154 stable charges (3%), all in oxides.", "definitions": "Q is the mass-weighted distance along the straight line from the higher charge's minimum (x = 0) to the lower's (x = 1). A charge's relaxation energy is its energy at the other's structure above its own minimum. Its phonon energy is from the cell's curvature along Q about that minimum, and its Huang–Rhys factor counts the phonons in its relaxation. A barrier on the curves is the least classical energy at which the two states meet, with the carrier at its band's edge. Tunnelling or a crossing off the line can make a real activation energy far lower, and a repulsive centre's field adds to it. Marcus's is (released − λ)²/4λ, for the mean relaxation energy λ, where the two are within twofold. A capture is inverted if it releases more than the final charge's relaxation energy. Light's energies are vertical ones, between the level and that band's edge. They're given where they lie in the gap and both charges keep the carrier on the defect, and don't show that it glows. A width is at half height, for a Gaussian. It takes one vibration along the line for all those in the cell, and so is narrower than they would give wherever soft and stiff ones both take part. A cross-section is for direct capture by many phonons alone, into one final structure, and is the coefficient over √(3kT/m), with the density-of-states mass. It leaves out capture through excited or hydrogen-like states, other vibrations, Auger capture and light, so a real one can be far larger. The carrier is taken to be in its band, though many oxides trap holes by themselves. A host's atom between the sites, with an empty site beside it, has sometimes just swung aside by about 1 Å, with its bonds whole. A small v is a vacancy.", "notes_with_values_in_HSE06_unless_they_name_another_method": ["Some of these results are doubtful; see the notes after them."], "band_gap_eV": {"HSE06": 8.11, "DD-r²SCAN": 10.15, "HISS": 9.45, "r²SCAN": 7.15}, "level_above_valence_band_eV": {"HSE06": 3.92, "DD-r²SCAN": 4.38, "HISS": 4.17, "r²SCAN": 3.56}, "distance_between_the_minima_u½Å": {"HSE06": 1.41, "DD-r²SCAN": 1.63, "HISS": 1.48, "r²SCAN": 1.42}, "longest_move_of_an_atom_Å": {"HSE06": 0.13, "DD-r²SCAN": 0.14, "HISS": 0.14, "r²SCAN": 0.12}, "part_of_each_relaxation_energy_from_ions_beyond_the_cell_eV": 0.39, "states": [{"charge": 0, "net_spin_μB": 0, "structure_in_HSE06": "One Co lies on a 6-fold site of Al, with 6 O at 1.91 to 1.92 Å.", "relaxation_energy_eV": {"HSE06": 1.44, "DD-r²SCAN": 1.68, "HISS": 1.58, "r²SCAN": 1.35}, "phonon_energy_meV": {"HSE06": 69, "DD-r²SCAN": 67, "HISS": 71, "r²SCAN": 66}, "Huang_Rhys_factor": {"HSE06": 19.0, "DD-r²SCAN": 23.0, "HISS": 20.0, "r²SCAN": 18.0}}, {"charge": -1, "net_spin_μB": 1, "structure_in_HSE06": "One Co lies on a 6-fold site of Al, with 6 O at 1.95 to 2.09 Å.", "relaxation_energy_eV": {"HSE06": 1.49, "DD-r²SCAN": 1.71, "HISS": 1.63, "r²SCAN": 1.41}, "phonon_energy_meV": {"HSE06": 66, "DD-r²SCAN": 62, "HISS": 67, "r²SCAN": 63}, "Huang_Rhys_factor": {"HSE06": 20.0, "DD-r²SCAN": 25.0, "HISS": 22.0, "r²SCAN": 20.0}}], "electron_capture": {"reaction": "Co_Al(0) + e⁻ → Co_Al(-1)", "centre": "neutral", "energy_released_eV": {"HSE06": 4.2, "DD-r²SCAN": 5.77, "HISS": 5.28, "r²SCAN": 3.59}, "barrier_rests_on_an_extended_curve_in": "HSE06, DD-r²SCAN, HISS and r²SCAN", "barrier_on_the_curves_eV": {"DD-r²SCAN": "over 2.5"}, "Marcus's_barrier_eV": {"HSE06": 1.27, "DD-r²SCAN": 2.45, "HISS": 2.09, "r²SCAN": 0.89}, "emitted_light_eV": {"HSE06": 2.71, "DD-r²SCAN": 4.06, "HISS": 3.64, "r²SCAN": 2.18}, "its_width_at_0_K_eV": {"HSE06": 0.82, "DD-r²SCAN": 0.85, "HISS": 0.85, "r²SCAN": 0.79}, "absorbed_light_that_frees_the_carrier_eV": {"HSE06": 5.64, "DD-r²SCAN": 7.45, "HISS": 6.86, "r²SCAN": 4.95}, "direct_multiphonon_cross_section_at_300_K_cm²": {"HSE06": "under 1e-24", "DD-r²SCAN": "under 1e-24", "HISS": "under 1e-24", "r²SCAN": 6.9e-23}, "in_HSE06": {"coupling_eV_per_u½Å": 0.0046, "coupling_taken_at": "Co_Al(-1)", "Sommerfeld_factor_at_300_K": 1.0}}, "hole_capture": {"reaction": "Co_Al(-1) + h⁺ → Co_Al(0)", "centre": "attractive", "energy_released_eV": {"HSE06": 3.92, "DD-r²SCAN": 4.38, "HISS": 4.17, "r²SCAN": 3.56}, "Marcus's_barrier_eV": {"HSE06": 1.02, "DD-r²SCAN": 1.06, "HISS": 1.02, "r²SCAN": 0.86}, "emitted_light_eV": {"HSE06": 2.48, "DD-r²SCAN": 2.7, "HISS": 2.59, "r²SCAN": 2.2}, "its_width_at_0_K_eV": {"HSE06": 0.77, "DD-r²SCAN": 0.81, "HISS": 0.8, "r²SCAN": 0.74}, "absorbed_light_that_frees_the_carrier_eV": {"HSE06": 5.41, "DD-r²SCAN": 6.09, "HISS": 5.8, "r²SCAN": 4.97}, "doubts_on_the_cross_section": "The coupling along the line is very weak, as it is where symmetry forbids it, so other vibrations, or a band just past the edge, may carry the capture. The coupling is that of one of several orbitals of nearly the same energy, so the carrier's own may differ. An attractive centre often captures much faster through its hydrogen-like states.", "direct_multiphonon_cross_section_at_300_K_cm²": {"HSE06": 2.1e-24, "DD-r²SCAN": "under 1e-24", "HISS": 1.7e-24, "r²SCAN": 2.5e-23}, "in_HSE06": {"coupling_eV_per_u½Å": 0.0013, "coupling_taken_at": "Co_Al(0)", "Sommerfeld_factor_at_300_K": 15.0, "coefficient_at_300_K_cm³_per_s": 1.7e-17, "cross_section_cm²": {"150 K": 1.6e-24, "450 K": 7.4e-24}, "its_activation_energy_near_300_K_eV": 0.05}}, "agreement_between_methods": {"the_level_lies": {"in the gap's lower half": "HSE06, DD-r²SCAN, HISS and r²SCAN"}, "the_lower_barrier_on_the_curves_is": {"the hole's": "HSE06, DD-r²SCAN and HISS", "the electron's": "r²SCAN"}, "the_electron's_capture_is": {"inverted": "HSE06, DD-r²SCAN, HISS and r²SCAN"}, "the_hole's_capture_is": {"inverted": "HSE06, DD-r²SCAN, HISS and r²SCAN"}, "range_of_λ_among_the_hybrids_as_percent_of_its_mean": 14}, "atoms_in_HSE06": {"orbital_that_takes_the_carrier": "By Löwdin's projections at x = 0.5 and one k-point, which can make like atoms differ, it has 69% on Co1 (mostly d), 7% on O5 (mostly p), 7% on O2 (mostly p), 6% on O3 (mostly p) and 6% on O4 (mostly p), and 0% on the half of the atoms that is furthest from the defect.", "bonds_and_near_distances_that_change_most_Å_from_0_to_-1": ["O5–Co1 1.916 → 2.088", "O4–Co1 1.916 → 2.068", "O6–Co1 1.916 → 2.007", "O3–Al1 1.965 → 1.877", "O2–Al2 1.965 → 1.879", "O2–Co1 1.913 → 1.996"], "columns": "atom | place at x = 0, in Å from the defect's middle | move to x = 1, in Å | moments at x = 0 and 1, in μB | Bader charges likewise", "nearest_atoms": ["O1 | 1.67 -0.11 0.93 | 0.07 -0.01 0.04 | 0.00 0.00 | -1.55 -1.63", "O2 | -0.93 -1.39 0.93 | -0.07 -0.10 0.05 | 0.00 0.03 | -1.55 -1.65", "O3 | -0.74 1.50 0.93 | -0.03 0.11 0.04 | 0.00 0.02 | -1.55 -1.65", "O4 | 0.73 -1.26 -1.24 | 0.04 -0.05 -0.07 | 0.00 0.04 | -1.55 -1.66", "O5 | 0.73 1.27 -1.24 | 0.03 0.07 -0.08 | 0.00 0.04 | -1.56 -1.66", "O6 | -1.46 0.00 -1.24 | -0.03 0.00 -0.03 | 0.00 -0.01 | -1.55 -1.64", "Al1 | 0.00 2.75 2.26 | -0.02 0.01 -0.01 | 0.00 0.00 | 2.59 2.59", "Al2 | -2.38 -1.37 2.26 | 0.00 -0.02 -0.01 | 0.00 0.00 | 2.59 2.59"]}, "curves_in_HSE06": {"columns": "x | Q in u½Å | the cell's energy in eV above its own minimum, of Co_Al(0) | of Co_Al(-1). Brackets mark a point that the curve leaves out, as one charge's electrons are changing their state there or before it, and a dash one that wasn't obtained.", "points": ["-1.40 | -1.98 | 2.621 | –", "-1.05 | -1.49 | 1.417 | –", "-0.71 | -1.00 | 0.615 | –", "-0.36 | -0.51 | 0.151 | (1.996)", "0.00 | 0.00 | 0.000 | 1.098", "0.25 | 0.35 | 0.070 | 0.608", "0.50 | 0.71 | 0.273 | 0.266", "0.75 | 1.06 | 0.600 | 0.066", "1.00 | 1.41 | 1.044 | 0.000", "1.36 | 1.93 | 1.882 | 0.134", "1.77 | 2.50 | 3.075 | 0.592", "2.20 | 3.10 | 4.574 | 1.392", "2.65 | 3.74 | 6.441 | 2.595"]}, "host_crystal": {"primitive_cell_Å": ["-4.7596 0.0000 0.0000", "2.3798 -4.1219 0.0000", "-2.3798 1.3740 4.3321"], "supercell_matrix": [[-2, -3, -1], [0, 2, -1], [3, 0, -1]], "nearest_image_Å": 12.7, "means_over_directions_in_r²SCAN": {"optical_permittivity": 3.1, "static_permittivity": 10.1, "mean_longitudinal_optical_phonon_meV": 108}, "masses_of_one_band_and_valley_in_HSE06": {"electron": {"density_of_states": 0.38, "harmonic_mean": 0.38}, "hole": {"density_of_states": 2.1, "harmonic_mean": 0.9}}}, "notes_on_the_results": {"notes_with_values_in_HSE06_unless_they_name_another_method": ["At its own structure Co_Al(0) has a lower electronic state than the one whose values are given: by 0.09 eV in DD-r²SCAN (net spin 0 μB).", "At the other charge's structure Co_Al(0) has a lower electronic state than the one whose values are given: by 0.76 eV in DD-r²SCAN (net spin 4 μB), 0.12 eV in HISS (net spin 4 μB) and 0.09 eV in r²SCAN (net spin 0 μB).", "This Co_Al(-1) lies 0.73 eV above the lowest that was found at that charge, which has a net spin of 3 μB against this one's 1. The level between the two charges' lowest states is at 3.18 eV from the valence band's edge.", "At its own structure Co_Al(-1) has a lower electronic state than the one whose values are given: by 0.61 eV in HSE06 (net spin 3 μB), 0.81 eV in DD-r²SCAN (net spin 3 μB), 0.59 eV in HISS (net spin 3 μB) and 0.36 eV in r²SCAN (net spin 3 μB).", "At the other charge's structure Co_Al(-1) has a lower electronic state than the one whose values are given: by 0.32 eV in HSE06 (net spin 3 μB), 0.54 eV in DD-r²SCAN (net spin 3 μB), 0.26 eV in HISS (net spin 3 μB) and 0.15 eV in r²SCAN (net spin 3 μB).", "One carrier changes the net spin by only 1 μB, so no single capture joins the two charges' lowest states.", "In HSE06 and DD-r²SCAN a second electron changes its orbital between the two states, so a real capture probably passes through an excited state."]}, "run_times": ["HSE06 relaxation and search for lower electronic states in our DFT code, 4 runs (190 atoms): 27 to 112 s each on one H100.", "HSE06 in our DFT code: both charges' relaxations, the points of both curves, and the searches for lower electronic states (190 atoms): 330 s on one H100.", "HSE06 relaxation of the perfect supercell, and band edges in the primitive cell, in our DFT code (190 atoms): 22 s on one H200.", "HSE06 electron–phonon couplings with the band edges in our DFT code (190 atoms): 129 s on one H100.", "DD-r²SCAN in our DFT code: both charges' relaxations, the points of both curves, and the searches for lower electronic states (190 atoms): 760 s on one H100.", "DD-r²SCAN relaxation of the perfect supercell, and band edges in the primitive cell, in our DFT code (190 atoms): 14 s on one H200.", "HISS in our DFT code: both charges' relaxations, the points of both curves, and the searches for lower electronic states (190 atoms): 411 s on one H100.", "HISS relaxation of the perfect supercell, and band edges in the primitive cell, in our DFT code (190 atoms): 28 s on one H200.", "r²SCAN in our DFT code: both charges' relaxations, the points of both curves, and the searches for lower electronic states (190 atoms): 1,671 s on 32 vCPUs (AMD EPYC 9755).", "r²SCAN relaxation of the perfect supercell, and band edges in the primitive cell, in our DFT code (190 atoms): 12 s on 32 vCPUs (AMD EPYC)."]}